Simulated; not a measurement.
{"formula": "Na2Cr2O7·2H2O", "space_group": "P2_1", "property": "band gap", "method": {"name": "HSE06, without phonons or spin–orbit coupling, but for the values that name the coupling", "program": "dft", "known_error": "We have no test on chromates, and in our tests on 35 oxides of other early transition metals with wide gaps, HSE06 lay 1.0 eV above the measured edge of absorption on average."}, "notes": ["The chromate ion also absorbs light below this gap, by an excitation within the ion, so the gap is no edge of absorption.", "Coordinates of k are in the reciprocal axes of the conventional cell."], "values": {"band_gap_eV": 4.3, "gap_type": "direct", "valence_top_at": "Γ", "conduction_bottom_at": "Γ", "least_direct_gap_eV": 4.3, "band_gap_with_spin_orbit_eV": 4.3}, "structure": {"cell": {"a": 6.055, "b": 10.669, "c": 12.656, "beta": 95.05}, "sites": [["Na", "2a", 0.0365, 0, 0.2442], ["Na", "2a", 0.1076, 0.4734, 0.4694], ["Na", "2a", 0.3234, -0.0004, 0.7722], ["Na", "2a", 0.3465, 0.5121, 0.9835], ["Cr", "2a", 0.1489, 0.3192, 0.1972], ["Cr", "2a", 0.1618, 0.8178, 0.0119], ["Cr", "2a", 0.3552, 0.7621, 0.5489], ["Cr", "2a", 0.4416, 0.31, 0.6648], ["O", "2a", -0.0013, 0.9055, 0.0732], ["O", "2a", 0.0087, 0.5985, 0.3106], ["O", "2a", 0.1065, 0.6727, 0.0319], ["O", "2a", 0.1148, 0.8479, 0.8742], ["O", "2a", 0.1194, 0.7997, 0.4905], ["O", "2a", 0.1172, 0.3352, 0.3209], ["O", "2a", 0.1349, 0.0819, 0.4201], ["O", "2a", 0.1938, 0.3368, 0.6956], ["O", "2a", 0.2184, 0.1784, 0.1725], ["O", "2a", 0.3157, 0.5894, 0.8056], ["O", "2a", 0.3226, 0.4191, 0.1563], ["O", "2a", 0.3427, 0.1197, 0.9288], ["O", "2a", 0.3818, 0.82, 0.6665], ["O", "2a", 0.3808, 0.6115, 0.5531], ["O", "2a", 0.3904, 0.913, 0.2813], ["O", "2a", 0.4187, 0.8455, 0.0478], ["O", "2a", 0.4331, 0.3243, 0.5248], ["O", "2a", 0.4808, 0.6705, 0.3012], ["H", "2a", 0.0349, 0.1856, 0.6811], ["H", "2a", 0.1137, 0.172, 0.4167], ["H", "2a", 0.151, 0.6042, 0.2814], ["H", "2a", 0.197, 0.1311, 0.9542], ["H", "2a", 0.295, 0.0717, 0.4271], ["H", "2a", 0.3464, 0.6755, 0.7878], ["H", "2a", 0.4049, 0.2039, 0.9281], ["H", "2a", 0.4297, 0.5421, 0.7731]], "relaxed_in": "r²SCAN", "starting_structure": "a calculated one from the Materials Project"}, "ground_state": {"method": "r²SCAN", "program": "dft", "energy_above_hull_meV_per_atom": 1, "band_gap_eV": 3.07, "magnetic_order": "none"}, "notes_on_the_results": {"notes": ["The valence bands are as high at the zone-boundary point k = (0, 0.5, 0.5), to within 0.01 eV.", "Spin–orbit coupling doesn't change the gap in r²SCAN on this structure, and so is taken not to change HSE06's."]}, "run_times": {"this_property": ["HSE06 single point with band energies (68 atoms, 6 k-points, bands at 6 k-points): 39 s on 32 vCPUs (AMD EPYC).", "r²SCAN+SOC single point with band energies (68 atoms, 16 k-points, with a search for the band edges over many further k-points): 6.6 min on 16 vCPUs (AMD EPYC).", "Together these used 2.1 vCPU-hours.", "Of these, the runs added for a study of the band edges with spin–orbit coupling (methods run: r²SCAN+SOC) used 1.8 vCPU-hours.", "A calculation may also rest on runs that weren't added for it."]}}